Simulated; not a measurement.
{"formula": "Ba5Sr", "space_group": "Cm", "property": "magnetic ground state among collinear orders", "method": {"name": "r²SCAN", "program": "dft", "known_error": "On metals with no moment on V to Ni or in an f shell in our tests, it told rightly whether a magnet has a net moment or is an antiferromagnet in 4 of 7, gave moments to 7 of 18 that have no magnetic order, and made weak magnets' moments several times too large. Its competing phases and elements may have used any of our builds. Put on one zero, their energies agreed within 0.13 meV per atom in nine of ten, but about one magnetic run in fifty ended in another state."}, "notes": ["The moments are spins alone, and a site's is that within a sphere whose radius is about 0.4 of its atom's shortest bond.", "A label such as Ba1 counts that element's sites, in the structure's order."], "caution": "Some of these results are doubtful; see the notes after them.", "values": {"magnetic_order": "ferromagnetic", "kind_of_order_is_decided_in_this_method": false, "net_moment_μB_per_formula_unit": 0.14, "magnetisation_T": 0.004, "site_moments_μB": {"Ba1": -0.04, "Ba2": -0.04, "Ba3": -0.05, "Ba4": -0.03, "Ba5": -0.05}, "spin_polarisation_at_fermi_level_percent": -1, "list_of_orders": [{"order": "parallel spins", "energy_meV_per_magnetic_atom": 0}, {"order": "no moments", "energy_meV_per_magnetic_atom": 120}]}, "structure": {"cell": {"a": 16.506, "b": 4.563, "c": 10.718, "beta": 103.99}, "sites": [["Ba", "2a", 0, 0, 0], ["Ba", "2a", 0.053, 0, 0.6034], ["Ba", "2a", 0.3291, 0, 0.6573], ["Ba", "2a", 0.3839, 0, 0.2729], ["Ba", "2a", 0.7212, 0, 0.9397], ["Sr", "2a", 0.6633, 0, 0.3277]], "relaxed_in": "r²SCAN", "starting_structure": "a calculated one from the Alexandria database"}, "ground_state": {"method": "r²SCAN", "program": "dft", "energy_above_hull_meV_per_atom": 0}, "notes_on_the_results": {"notes": ["By their coarse meshes of k-points, the list's energies can be several meV off.", "The polarisation is averaged over about 0.1 eV, and is negative since it favours the minority spin.", "The magnetic order is undecided, since no order with opposed spins was tried. The values are for parallel spins. DFT often gives a metal weak moments that the real one lacks, so this one's may not be real.", "This is the lowest state found from two collinear starts. The list's distances and energies, per Ba, are from rougher runs with fewer k-points, on the structure relaxed from parallel spins. With the two compared states relaxed and with the full k-points, the best other state lies 113 meV per Ba higher."]}}